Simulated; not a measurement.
{"formula": "Na2TlSbSe4", "space_group": "I-4m2", "property": "band gap", "method": {"name": "HSE06, without phonons or spin–orbit coupling, but for the values that name the coupling", "program": "dft", "known_error": "In our tests HSE06 closed several narrow gaps, of up to 0.3 eV, and an optical one of 0.75 eV. A zero can also be false where the real crystal has a lower symmetry."}, "notes": ["The calculation keeps the crystal's symmetry, so it could miss a gap that needs orbitals or charges to order, or atoms to pair."], "values": {"band_gap_eV": 0.0, "band_gap_with_spin_orbit_eV": 0.0}, "structure": {"cell": {"a": 5.775, "c": 11.746}, "sites": [["Na", "2a", 0, 0, 0], ["Na", "2c", 0, 0.5, 0.25], ["Tl", "2b", 0, 0, 0.5], ["Sb", "2d", 0, 0.5, 0.75], ["Se", "4e", 0, 0, 0.2575], ["Se", "4f", 0, 0.5, 0.5101]], "relaxed_in": "r²SCAN+rVV10", "starting_structure": "a calculated one from the Alexandria database"}, "ground_state": {"method": "r²SCAN+rVV10", "program": "dft", "energy_above_hull_meV_per_atom": 43, "band_gap_eV": 0.0, "band_gap_with_spin_orbit_eV": 0.0, "magnetic_order": "none"}, "notes_on_the_results": {"notes": ["When HSE06 is made self-consistent with spin–orbit coupling, there is still no gap."]}, "run_times": {"this_property": ["HSE06 single point with band energies (8 atoms, 75 k-points, bands at 4 k-points): 42 s on 16 vCPUs (Intel Xeon).", "r²SCAN+SOC single point with band energies (8 atoms, 147 k-points, with a search for the band edges over many further k-points): 25 s on 16 vCPUs (Intel Xeon).", "HSE06+SOC single point with band energies (8 atoms, 75 k-points, bands at 2 k-points): 2.2 min on 32 vCPUs (Intel Xeon).", "r²SCAN single point, 2 runs (8 atoms): 14 s (75 k-points) and 15 s (432 k-points) on 4 vCPUs (Intel Xeon).", "r²SCAN single point with band energies (8 atoms, 245 k-points, bands at 105 k-points): 21 s on 4 vCPUs (Intel Xeon).", "Together these used 91 vCPU-minutes."]}}